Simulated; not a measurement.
{"formula": "Cr2Ni5Rh2", "space_group": "C2/m", "property": "magnetocrystalline anisotropy and orbital moments", "method": {"name": "r²SCAN with spin–orbit coupling, in the projected form, by second variation, summed by tetrahedra", "program": "dft", "known_error": "On 20 ferromagnetic metals in our tests, given their measured structures and orders, it had the measured easy direction for 16 and the anisotropy constant within a factor of two for 10, but another order can reverse its sign. r²SCAN has no unique form for spins that can tilt. On 60 random magnets with small cells, in the DFT code but with smearing, older PAW data and coarser k-meshes, the spin–orbit part in its multicollinear form, which we trust less, differed from the projected form's by a median of 21%, and had the other sign for 6. In the projected form, second variation came within 10% of self-consistent runs for 56 of the 58 of those that had both."}, "notes": ["The anisotropy is for 0 K, and includes the dipolar energy. We haven't tested the orbital moments against measurements.", "An element's sites are numbered as they come in the structure.", "The remaining notes are on the crystal's structure and ground state.", "r²SCAN puts the magnetic metals Cr, Fe and Co too low in energy beside many of their compounds, so one that has been made can seem unstable, most of all where that element is among its competing phases.", "r²SCAN can give a metal moments that are too large, or that the real one lacks, and can choose the wrong order."], "values": {"anisotropy_constant_MJ_per_m3": 0.79, "anisotropy_energy_meV_per_magnetic_atom": 0.26, "easy_axis": "[1 −1 1]", "hard_axis": "[−0.20 −0.42 1]", "direction_is_clear_of_the_k_point_error": true, "orbital_moments_μB": {"spins along [1 −1 1]": {"Cr": 0.016, "Ni1": 0.009, "Ni2": 0.028, "Ni3": 0.029, "Rh": -0.004}, "spins along [0.10 1 0.26]": {"Cr": 0.007, "Ni1": 0.013, "Ni2": 0.027, "Ni3": 0.025, "Rh": -0.001}}}, "structure": {"cell": {"a": 10.868, "b": 3.58, "c": 5.735, "beta": 108.2}, "sites": [["Cr", "4i", 0.4414, 0, 0.67], ["Ni", "2a", 0, 0, 0], ["Ni", "4i", 0.2185, 0, 0.3294], ["Ni", "4i", 0.3325, 0, 0.9949], ["Rh", "4i", 0.1137, 0, 0.6732]], "relaxed_in": "r²SCAN", "starting_structure": "a calculated one from the Alexandria database"}, "ground_state": {"method": "r²SCAN", "program": "dft", "energy_above_hull_meV_per_atom": 86, "magnetic_order": "antiferromagnetic"}, "notes_on_the_results": {"notes": ["In the calculated order, spins are opposed in all of the Cr–Cr pairs at 2.64 Å and in all at 3.58 Å. The real crystal's pattern can be another.", "Spin–orbit coupling is added to the collinear state by second variation. In r²SCAN the spin moments within atomic spheres are Cr ±2.50, Ni1 ±0.21, Ni2 ±0.34, Ni3 ±0.43 μB. The magnetic atoms are taken to be those of Cr.", "The easiest direction is [1 −1 1]. Spins along [0.10 1 0.26] cost 0.261 meV per magnetic atom more, and along [−0.20 −0.42 1], the hardest, 0.365. The barrier between the first two is K = 0.79 MJ/m³, to within about 0.04 from the k-points and how they are summed. The order has less symmetry than the crystal, and this is for the domain whose spins are reversed by the shortest step along [110] and kept by that along [1 −1 0].", "In meV per magnetic atom, the energy along [0.10 1 0.26] less that along [1 −1 1] is made of +0.238 from spin–orbit coupling in second variation with smearing, +0.025 from removing the smearing and −0.002 from the dipolar fields between the atoms (without a sample's shape). Half the change in each element's spin–orbit energy is Cr −0.053, Ni +0.129, Rh +0.159. That splits what two elements cause together equally between them, and would add up to the first part if second order were exact.", "Orbital moments are means over a site's atoms, projected on orthogonalised (Löwdin) atomic orbitals, in second variation, and positive where parallel to the atom's spin.", "The dipolar part is summed over the spin density of the run without spin–orbit coupling. It leaves out each atom's field on itself, taking an atom to be all the points that lie nearest to it.", "In its projected form, r²SCAN sees the spin density only along the direction that is being tested, so a tilt of the spins away from that direction has no exchange field.", "The finest k-mesh has 1,536 points. The directions' energies are summed on it by tetrahedra, which have no smearing but converge more slowly with the k-mesh. The density, the spin and orbital moments and the elements' shares have a Gaussian smearing of 0.1 eV. The PAW data and the cutoff, of 528 eV, are the defaults of the DFT code."]}, "run_times": {"this_property": ["r²SCAN single point (18 atoms, 192 k-points, spin-polarised): 26 s on 16 vCPUs (Intel Xeon).", "NumPy and SciPy, dipolar sum over the spin density: 5 s on 16 vCPUs (Intel Xeon).", "r²SCAN single point with force-theorem magnetic anisotropy, continued from the converged state (18 atoms, 192 k-points, 1,536-point k-mesh for the non-self-consistent bands, spin-polarised): 13 min on 16 vCPUs (Intel Xeon).", "Together these used 3.7 vCPU-hours."]}}